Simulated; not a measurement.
{"formula": "PdAuBi2", "space_group": "P-3m1", "property": "phonon-limited electrical resistivity", "method": {"name": "Harmonic phonons and their coupling to the electrons by linear response in PBEsol, with spin–orbit coupling, and then the Boltzmann equation, whose result our own script scales to the converged plasma energy", "program": "dft", "known_error": "In our tests on 16 heavy metals it gave 0.6 to 1.3 times the measured resistivities, and typically 0.85 times."}, "notes": ["The mesh of phonons stands for a supercell 11 Å wide. The electrons' smearing of 0.4 eV, with which the phonons were calculated, can hide a weak charge-density wave. For the sums over the Fermi surface, the phonons and their coupling were interpolated onto a much denser mesh.", "The resistivity that is given without an axis is the inverse of the conductivity's mean over directions, the mean free path is a mean too, and the plasma energy a root mean square.", "In our tests on 19 superconductors, which were without spin–orbit coupling, λ in PBEsol missed the value inferred from experiment by a factor of 1.4 on average.", "It's in PBEsol since we don't run r²SCAN's linear response with spin–orbit coupling."], "caution": "Some of these results are doubtful; see the notes after them.", "structure": {"cell": {"a": 4.452, "c": 5.634}, "sites": [["Pd", "1a", 0, 0, 0], ["Au", "1b", 0, 0, 0.5], ["Bi", "2d", "1/3", "2/3", 0.225]], "relaxed_in": "r²SCAN", "starting_structure": "a calculated one from the Open Quantum Materials Database"}, "values": {"resistivity_300K_microohm_cm": 20, "resistivity_by_axis_300K_microohm_cm": {"a": 17, "c": 29}, "resistivity_rise_300K_percent_per_K": 0.34, "resistivity_77K_microohm_cm": 4.4, "resistivity_of_8nm_wire_along_best_of_three_axes_300K_microohm_cm": 31, "current_weighted_mean_free_path_300K_nm": 7.6, "drude_lifetime_300K_fs": 8.5, "electronic_thermal_conductivity_by_wiedemann_franz_300K_W_per_m_K": 37, "plasma_energy_eV": 5.4, "plasma_energy_by_axis_eV": {"a": 5.8, "c": 4.5}, "root_mean_square_fermi_speed_1e6_m_per_s": 0.81, "states_of_both_spins_at_fermi_level_per_eV_per_atom": 0.4, "electron_phonon_coupling_lambda": 0.48, "transport_electron_phonon_coupling": 0.48, "phonon_energy_below_which_half_of_the_transport_coupling_lies_meV": 7.8, "phonon_energy_below_which_half_of_the_resistivity_at_77K_lies_meV": 7.1}, "ground_state": {"method": "r²SCAN", "program": "dft", "energy_above_hull_meV_per_atom": 0, "magnetic_order": "none"}, "notes_on_the_results": {"notes": ["The values aren't for the structure given, but for the one to which it relaxes again in PBEsol without spin–orbit coupling, where its volume is 2.5% smaller.", "In μΩ cm, the resistivity is 1207 times the transport coupling, λ_tr, over the square of the plasma energy in eV, times 0.99 for how fully 300 K excites the phonons, and times 1.00 for the rest: the current favours the states that scatter least, and the bands change within kT of the Fermi level. The rise with temperature and the value at 77 K are by Ziman's formula, which at 77 K lay 10 to 80% above the full Boltzmann equation in our tests.", "The wire is a square one along a, the best of three directions at right angles, whose walls scatter every electron diffusely. Wires in other directions may differ: in our two tests on cubic metals, they gave up to 7% more in NiAl, and about twice as much in ReO₃.", "The mean free path isn't scaled to the converged plasma energy, and its convergence with the mesh for the Fermi surface wasn't checked. With an eighth of the points on the mesh for the Fermi surface, the resistivity comes out 1% lower, and the wire's differs by 1%. The full mesh's density of states is within 3% of the converged one. The phonons' own mesh wasn't refined. At q = (0.5, 0, 0) and q = (0.5, 0, 0.5) in the reciprocal axes of the cell that is given, where a distortion would double the primitive cell, the phonons are merely interpolated, so an instability there could be missed."]}, "run_times": {"this_property": ["PBEsol single point (4 atoms, 100 k-points): 5 s on 4 vCPUs (Intel Xeon).", "PBEsol relaxation (4 atoms, 525 k-points, 5 steps): 11 s on 4 vCPUs (Intel Xeon).", "PBEsol relaxation (4 atoms, 2,304 k-points, 5 steps): 18 s on 16 vCPUs (Intel Xeon).", "PBEsol+SOC DFPT electron–phonon coupling with its ground state, Boltzmann resistivity and Eliashberg equations (4 atoms, 486 k-points, 18-point q-mesh, 9,216-point fine k- and q-mesh): 45 min on 60 vCPUs (Intel Xeon).", "Together these used 45 vCPU-hours."]}}